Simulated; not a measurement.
{"formula": "Sc2Te3", "space_group": "Immm", "property": "orbital make-up of the electronic states", "method": {"name": "r²SCAN+rVV10, with Löwdin's projections of the states", "program": "our DFT code", "known_error": "In our tests on 61 crystals, our DFT code and VASP agreed within 0.05 eV on a centre and 1 point on a share nine times in ten, but another choice of orbitals often changes a share by 10 to 60% of itself, and typically moves a centre by 0.1 eV, or by 0.3 for an early metal's d and 0.7 for a metal's p."}, "notes": ["Our DFT code projects the states on free atoms' orbitals, made orthogonal by Löwdin's method, and our own script averages over energy, so counts and shares are approximate.", "A shell's centre is the mean energy of the middle 80% of its filled states, over all its element's atoms, and its marks are the means around their 10% and 90% points. Its count includes its share of the bonds, so a formally empty shell has one too.", "Energies are from the valence-band top, and states are counted down to −17 eV. A shell may have gaps between its marks, so its centre is a mean and needn't be a level. Weight in a distant band can pull a mark far out, and the centre too.", "The shares of the highest filled and the lowest empty state are means over any states that are degenerate with them. Those within 0.3 eV can differ, since a flatter band nearby can outweigh that state.", "The rest of the states lies in shells that aren't named, such as most elements' outer s, or in no orbital, as between the atoms. Most metals' empty p shells aren't projected on, so their neighbours' counts and shares take in part of that weight.", "The d shell of Sc is wide enough to take in part of the neighbours' states, so its weight in the filled states can be too high.", "These states are calculated without spin–orbit coupling, which would split Te 5p, and could mix or swap the make-up of the band edges.", "The remaining notes are on the crystal's structure and ground state.", "With spin–orbit coupling a gap in r²SCAN+rVV10 is usually too narrow, so it needn't be nearer the real one than the gap without."], "caution": "The crystal's structure or ground state is in some doubt; see the notes after the results.", "structure": {"cell": {"a": 4.085, "b": 5.829, "c": 12.594}, "sites": [["Sc", "4i", 0, 0, 0.1639], ["Te", "2b", 0, 0.5, 0.5], ["Te", "4j", 0.5, 0, 0.3276]], "relaxed_in": "r²SCAN+rVV10", "starting_structure": "a calculated one from the Alexandria database"}, "values": {"filled_shells": {"Sc 3d": {"electrons_per_atom": 1.7, "centre_eV": -2.65, "lower_mark_eV": null, "upper_mark_eV": -1.2}, "Te 5s": {"electrons_per_atom": 1.8, "centre_eV": -11.08, "lower_mark_eV": -11.6, "upper_mark_eV": -10.2}, "Te 5p": {"electrons_per_atom": 4.6, "centre_eV": -2.66, "lower_mark_eV": -4.2, "upper_mark_eV": -1.1}}, "shares_within_0.3_eV_of_the_valence_band_top_percent": {"Te 5p": 90, "Sc 3d": 9, "the rest": 1}, "shares_within_0.3_eV_of_the_conduction_band_bottom_percent": {"Sc 3d": 84, "Te 5p": 9, "the rest": 6}, "shares_of_the_highest_filled_state_percent": {"Te 5p": 97, "Sc 3d": 1, "the rest": 1}, "shares_of_the_lowest_empty_state_percent": {"Sc 3d": 83, "Te 5p": 8, "Te 5s": 1, "the rest": 8}}, "ground_state": {"method": "r²SCAN+rVV10", "program": "our DFT code", "energy_above_hull_meV_per_atom": 36, "magnetic_order": "none"}, "notes_on_the_results": {"notes": ["Part of Sc 3d lies far down, among the s bands, which pull its lower mark down to −7.2 eV, so that isn't given as a value.", "The remaining notes are on the crystal's structure and ground state.", "The crystal lies 36 meV per atom above another structure of this formula, a measured one (COD 9008008) in space group Fddd.", "In r²SCAN+rVV10, a gap as narrow as this crystal's is often half the real one, or less."]}, "run_times": {"this_property": ["Our DFT code, r²SCAN+rVV10 single point with density of states (5 atoms, 8×8×8 k-mesh, 14×14×14 k-mesh for the density of states): 18 s on 16 vCPUs (AMD EPYC)."]}}